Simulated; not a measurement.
{"formula": "Cd2TeSe", "space_group": "P-4m2", "property": "point defect", "of": {"defect": "Eu on Cd's site"}, "method": {"name": "HSE06 supercell at one k-point, with the atoms held where r²SCAN+rVV10 left them after a search in PBEsol, and corrected for its size", "program": "VASP 6.6.1, with our DFT code for the band gap and the permittivities, and pydefect 0.10.1 for the correction", "known_error": "Levels of a 4f shell weren't checked against measurement, but in r²SCAN Eu's lay 1.1 and 2.9 eV nearer the valence band, in two crystals, than an empirical model of spectra puts them."}, "notes": ["Charges from +1 to −1 were calculated, in a supercell of 48 atoms whose images lie 11.8 Å apart. There, at one mean-value k-point, away from Γ, VASP relaxed ten defect structures with PBEsol, and then, with r²SCAN+rVV10, the best at each charge that the defect held. A relaxation stops, often at its first step in the second functional, once it is predicted to gain under 4 meV more in the first or 8 meV in the second, and that gain is counted. One that runs out of steps may have up to 50 meV left. The size correction (after Kumagai and Oba) uses a static permittivity of 10.3 to 10.4 by axis.", "Each charge's spin was set by Hund's rule.", "The remaining notes are on the crystal's structure and ground state.", "Without spin–orbit coupling, a narrow gap in r²SCAN+rVV10 of a compound of Sb, Te, Hg or Tl can be too wide as well as too narrow.", "With spin–orbit coupling a gap in r²SCAN+rVV10 is usually too narrow, so it needn't be nearer the real one than the gap without."], "caution": "Some of these results are doubtful; see the notes after them.", "structure": {"cell": {"a": 4.47, "c": 6.284}, "sites": [["Cd", "2g", 0, 0.5, 0.2679], ["Te", "1a", 0, 0, 0], ["Se", "1c", 0.5, 0.5, 0.5]], "relaxed_in": "r²SCAN+rVV10", "starting_structure": "a calculated one from the Materials Project"}, "values": {"stable_charges": null, "transition_levels": null}, "ground_state": {"method": "r²SCAN+rVV10", "program": "our DFT code", "energy_above_hull_meV_per_atom": 15, "magnetic_order": "none"}, "notes_on_the_results": {"notes": ["VASP then ran HSE06 on two of the defect's structures and on the perfect cell, with the atoms held. Those are the states that were stable in r²SCAN or might become so, with any other spin that lay lowest in PBEsol but that neither of the two could hold, and the hybrid hasn't tested any other charge. The valence-band top is the perfect cell's highest level, moved by r²SCAN's step from its k-point to the true top, and the gap of 1.4 eV is HSE06's by our DFT code. These values leave out spin–orbit coupling, which narrows the ground state's gap by 0.22 eV.", "Its levels in HSE06 aren't settled, since not every run finished soundly.", "Counting from the valence-band top, the study from r²SCAN+rVV10's energies, in the same gap, has (+1/0) at 0.21 eV.", "These further numbers aren't settled. HSE06 has only a state at a charge of 0, and so no level."]}, "run_times": {"this_property": ["Our DFT code, r²SCAN single point, 2 runs (4 atoms): 7 s (72 k-points) and 9 s (294 k-points) on 4 vCPUs (AMD EPYC).", "Our DFT code, r²SCAN single point with band energies, 3 runs (4 atoms, 245 k-points): from 7 s (bands at 3 k-points) to 16 s (bands at 100 k-points) on 4 vCPUs (AMD EPYC), summing to 33 s.", "Our DFT code, HSE06 single point (4 atoms, 108 k-points): 19 s on 16 vCPUs (AMD EPYC).", "Our DFT code, r²SCAN DFPT Γ-point phonons, permittivity and Born charges with their ground state (4 atoms, 245 k-points, 1,296-point k-mesh for the density and further k-points of its own for the field's response): 25 s on 16 vCPUs (AMD EPYC).", "pydefect, finite-size charge corrections, 10 runs: 2 s each on 4 vCPUs (AMD EPYC), summing to 20 s.", "Its runs, timed or not, include those on the perfect crystal, and the semilocal search for the defect's structures."]}}